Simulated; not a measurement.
{"conductor": "Al3Sc (L12)", "space_group": "Pm-3m (221)", "shape": "a free-standing wire along [110]", "atoms_in_the_bare_cut's_repeat": "Al27Sc9", "nominal_diameter_nm_at_r²SCAN's_lattice": 1.16, "series": ["The wires of Al3Sc (L12) along [110]", "Conductors' bare wires of about 1.25 nm in diameter"], "about": "The ballistic conductance counts the channels that are open along the current, with the atoms at rest. It's the most that this perfect periodic structure could pass, with ideal contacts, and isn't a resistivity: a real line conducts far less once it's longer than a mean free path, and roughness can scatter its surface's states most.", "method": "Plane-wave PAW DFT in VASP, in r²SCAN, PBEsol and RPBE, at 450 eV, with the datasets Al and Sc_sv, about 11 Å of vacuum and no dipole correction. The structure is r²SCAN's, and in PBEsol and RPBE it's scaled evenly to that method's own bulk volume, without being relaxed again. The self-consistent run, which gives the work function, has a Gaussian smearing of 0.06 eV, and k-points that span 60 Å or more. In its fixed potential we took the bands and their slopes at 33 k-points in r²SCAN, on a mesh that is 3 times as fine near the Fermi level. Our own script then continued each level linearly across its cell of that mesh, found the chemical potential at 300 K, and averaged the number of open channels over the electrons' energies. The bulk's values are calculated likewise, along the same direction. The nominal diameter and cross-section are those of a cylinder that holds the conductor's atoms at the bulk's mean volume for an atom. The excess energy is at 0 K, over as much of the bulk crystal as its atoms make. 1 fΩ m² is 10⁻¹⁵ Ω m², and one quantum is 77.5 µS.", "structure_found_by": "Of the round cuts of about this diameter through the crystal, we took the one that breaks the fewest bonds for its girth and keeps near the formula, by a count of bonds and not by DFT. It keeps r²SCAN's bulk lattice along its axis, in the shortest repeat. PBEsol relaxed all its atoms, both as cut and from a shaken start with no symmetry. The shaken one ended no lower, to within 10 meV, so r²SCAN then relaxed the other. Longer repeats and other packings weren't searched, so it needn't be the lowest form, and a real wire might reconstruct or break up. r²SCAN's relaxation has 0.1 eV of smearing, and k-points that span 40 Å or more. With those it also tried a start with parallel moments and one with mixed signs. No moment of 0.1 μB stayed that lowers the cell by 3 meV, so the final runs start with no spin.", "tests": "Our sums gave free electrons' exact conductance within 1% in one, two and three dimensions, but they can miscount at a node or a small gap, usually upwards, unless the mesh there is very fine. Several metals' bulk conductances are within about 1% of those that a second code, our DFT code, gave by another method, and CoSi's and CuAl2's within 3%. A finer mesh moved most tested bulks' by at most about 1%. In six wires, of Cu, Ru, Mo, NiAl, CoSi and NbAs, a cutoff of 600 eV, 5 Å more vacuum or denser k-points in the self-consistent run moved r²SCAN's conductance by at most 1.3%, its excess energy by 0.2% and its work function by 0.09 eV (2%). Two other settings matter more. ", "lab_check": "The conductance hasn't been checked against measurements. The work functions missed our check, on 24 clean faces of ten elements, in films of 1.5 nm or more, against Derry, Kern and Worth's recommended values (as arXiv:1902.07811 quotes them). On average r²SCAN's were 0.28 eV (5.9%) off, PBEsol's 0.20 eV (4.2%) and RPBE's 0.41 eV (8.7%), mostly too low, where our mark was 5%. Their changes between faces were 38 to 43% off, against a mark of 35%, though about 89% had the right sign.", "results": {"r²SCAN": {"ballistic_conductance_along": {"[110]": {"in_quanta_of_2e2_over_h": 5.26, "per_area_of_the_cross_section_per_fOhm_m2": 0.383, "the_bulk's_per_fOhm_m2": 0.571, "over_the_bulk's": 0.671, "quanta_with_the_chemical_potential_shifted_by_eV": {"-0.2": 6.36, "-0.1": 5.92, "+0.1": 4.8, "+0.2": 4.45}, "conductivity_over_the_bulk's_if_all_states_had_one_lifetime": 0.19}}, "density_of_states_at_the_chemical_potential_per_eV_and_atom_of_the_conductor": 0.602, "the_bulk's_density_of_states": 0.291, "work_function_eV": 3.96, "excess_energy_eV_per_atom": 0.578, "excess_energy_per_nominal_surface_J_m2": 1.58}, "PBEsol": {"lengths_scaled_by": 0.9967, "ballistic_conductance_along": {"[110]": {"in_quanta_of_2e2_over_h": 5.57, "per_area_of_the_cross_section_per_fOhm_m2": 0.409, "the_bulk's_per_fOhm_m2": 0.576, "over_the_bulk's": 0.709, "quanta_with_the_chemical_potential_shifted_by_eV": {"-0.2": 6.07, "-0.1": 5.47, "+0.1": 4.63, "+0.2": 3.82}, "conductivity_over_the_bulk's_if_all_states_had_one_lifetime": 0.186}}, "density_of_states_at_the_chemical_potential_per_eV_and_atom_of_the_conductor": 0.743, "the_bulk's_density_of_states": 0.31, "work_function_eV": 3.96, "excess_energy_eV_per_atom": 0.596, "excess_energy_per_nominal_surface_J_m2": 1.64}, "RPBE": {"lengths_scaled_by": 1.0122, "ballistic_conductance_along": {"[110]": {"in_quanta_of_2e2_over_h": 5.17, "per_area_of_the_cross_section_per_fOhm_m2": 0.368, "the_bulk's_per_fOhm_m2": 0.562, "over_the_bulk's": 0.654, "quanta_with_the_chemical_potential_shifted_by_eV": {"-0.2": 6.37, "-0.1": 5.41, "+0.1": 4.35, "+0.2": 3.52}, "conductivity_over_the_bulk's_if_all_states_had_one_lifetime": 0.183}}, "density_of_states_at_the_chemical_potential_per_eV_and_atom_of_the_conductor": 0.698, "the_bulk's_density_of_states": 0.328, "work_function_eV": 3.83, "excess_energy_eV_per_atom": 0.495, "excess_energy_per_nominal_surface_J_m2": 1.32}}, "agreement_on_the_conductance_per_area": {"[110]": {"range_across_methods_as_percent_of_their_mean": 11, "it_is": "below the bulk's in every method"}}, "inside_the_wire": {"about": "In r²SCAN. The shares of the conductance along [110] weigh each state by its projections on the atoms' spheres, which favour d orbitals.", "a_bond_joins_atoms_of_the_ideal_cut_within_A": 3.47, "percent_of_the_bulk's_bonds_lost": 22, "mean_change_in_a_bond's_length_percent": -0.3, "widest_distance_across_between_nuclei_A": 10.9, "percent_of_atoms_that_lost_a_bond": 67, "percent_of_the_conductance_on_those": 74}, "structure_in_r²SCAN": {"repeat_A": [[5.7793, 0.0, 0.0]], "currents'_directions": {"[110]": [1.0, 0.0, 0.0]}, "atoms_A": [["Sc", 0.0, 4.795, 8.571], ["Al", 2.89, 4.756, 8.518], ["Al", 4.386, 6.277, 10.61], ["Al", 1.393, 6.277, 10.61], ["Al", 1.393, 3.337, 10.574], ["Al", 4.387, 3.337, 10.574], ["Sc", 2.89, 7.574, 8.634], ["Al", 0.0, 7.686, 8.558], ["Sc", 0.0, 4.796, 12.628], ["Al", 2.89, 4.817, 12.522], ["Al", 4.33, 6.22, 6.555], ["Al", 1.449, 6.22, 6.555], ["Sc", 2.89, 1.921, 8.549], ["Al", 0.0, 1.766, 8.516], ["Al", 1.449, 3.295, 6.433], ["Al", 4.331, 3.295, 6.433], ["Sc", 2.89, 7.714, 12.572], ["Al", 0.0, 7.813, 12.665], ["Al", 1.407, 9.219, 10.649], ["Al", 4.372, 9.219, 10.649], ["Sc", 2.89, 1.924, 12.606], ["Al", 0.0, 1.781, 12.632], ["Al", 1.436, 9.122, 6.547], ["Al", 4.392, 0.607, 10.574], ["Al", 4.343, 9.122, 6.547], ["Al", 1.387, 0.607, 10.574], ["Sc", 0.0, 4.945, 4.46], ["Al", 2.89, 4.653, 4.617], ["Al", 4.197, 6.205, 14.571], ["Al", 1.582, 6.205, 14.571], ["Sc", 0.0, 10.582, 8.571], ["Al", 2.89, 10.533, 8.519], ["Al", 1.576, 3.462, 14.591], ["Al", 4.203, 3.462, 14.591], ["Sc", 2.89, 7.527, 4.493], ["Al", 0.0, 7.826, 4.666]]}, "run_times": ["r²SCAN relaxation of a bulk crystal, in VASP (4 atoms): 21 s on 16 vCPUs (AMD EPYC).", "r²SCAN bands of a bulk crystal, in VASP (4 atoms): 249 s on 32 vCPUs (Intel Xeon).", "PBEsol relaxation of a bulk crystal, in VASP, 2 runs (4 atoms): 11 to 19 s each on 16 vCPUs (AMD EPYC).", "PBEsol bands of a bulk crystal, in VASP (4 atoms): 132 s on 32 vCPUs (AMD EPYC).", "RPBE relaxation of a bulk crystal, in VASP, 2 runs (4 atoms): 11 to 17 s each on 16 vCPUs (AMD EPYC).", "RPBE bands of a bulk crystal, in VASP (4 atoms): 50 s on 32 vCPUs (AMD EPYC).", "PBEsol relaxation of a wire, in VASP, 2 runs (36 atoms): 485 to 734 s each on 32 vCPUs (AMD EPYC).", "r²SCAN relaxation of a wire, in VASP (36 atoms): 664 s on 32 vCPUs (AMD EPYC).", "r²SCAN single point of a wire, in VASP, 2 runs (36 atoms): 921 to 1,152 s each on 32 vCPUs (AMD EPYC).", "r²SCAN bands of a wire, in VASP (36 atoms): 2,489 s on 32 vCPUs (AMD EPYC).", "r²SCAN single point of a bulk crystal, in VASP (4 atoms): 244 s on 16 vCPUs (AMD EPYC).", "PBEsol bands of a wire, in VASP (36 atoms): 1,970 s on 32 vCPUs (Intel Xeon).", "PBEsol single point of a bulk crystal, in VASP (4 atoms): 46 s on 16 vCPUs (AMD EPYC).", "RPBE bands of a wire, in VASP (36 atoms): 1,545 s on 32 vCPUs (AMD EPYC).", "RPBE single point of a bulk crystal, in VASP (4 atoms): 81 s on 16 vCPUs (AMD EPYC)."]}